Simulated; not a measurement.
{"formula": "HfTiB3", "space_group": "Cmcm", "property": "electric field gradients and quadrupole couplings", "method": {"name": "r²SCAN", "program": "our DFT code", "known_error": "In our tests on 74 crystals, 83 quadrupole couplings of various elements lay typically 10% from the measured ones, and within 25% four times in five, though small ones can be far off."}, "notes": ["The gradients are for atoms at rest. Vzz is the tensor's principal value of largest size. A coupling is the size of eQVzz/h, for the isotope's tabulated quadrupole moment Q (Stone, IAEA, INDC(NDS)-0833, 2021). A site's number counts its element's sites in the structure's order.", "Spin–orbit coupling is left out, which can move the gradients at and beside Hf. In our tests it moved some heavy elements' by next to nothing, and Bi's in Bi₂Se₃ by over half."], "caution": "Some of these results are doubtful; see the notes after them.", "values": {"sites": {"Hf": {"Vzz_1e21_V_per_m2": 8.97, "asymmetry": 0.54, "isotope": "177Hf", "quadrupole_coupling_size_MHz": 731, "highest_NQR_line_MHz": 152}, "Ti": {"Vzz_1e21_V_per_m2": 2.47, "asymmetry": 0.33, "isotope": "49Ti", "quadrupole_coupling_size_MHz": 14.8, "highest_NQR_line_MHz": 3.13}, "B1": {"Vzz_1e21_V_per_m2": 0.22, "asymmetry": 0.43, "Vzz_axis": "along b (towards a neighbouring B)", "isotope": "11B", "quadrupole_coupling_size_MHz": 0.215, "highest_NQR_line_MHz": 0.111}, "B2": {"Vzz_1e21_V_per_m2": -0.07, "asymmetry": 0.92, "Vzz_axis": "along c", "isotope": "11B", "quadrupole_coupling_size_MHz": 0.07, "highest_NQR_line_MHz": 0.04}, "B3": {"Vzz_1e21_V_per_m2": -0.13, "asymmetry": 0.58, "Vzz_axis": "along b", "isotope": "11B", "quadrupole_coupling_size_MHz": 0.125, "highest_NQR_line_MHz": 0.066}}}, "structure": {"cell": {"a": 3.39, "b": 19.376, "c": 3.105}, "sites": [["Hf", "4c", 0, 0.0709, 0.25], ["Ti", "4c", 0, 0.7946, 0.25], ["B", "4c", 0, 0.3811, 0.25], ["B", "4c", 0, 0.4766, 0.25], ["B", "4c", 0, 0.6673, 0.25]], "relaxed_in": "r²SCAN", "starting_structure": "a guess, made by putting other elements into another crystal's structure, and relaxing or resizing it with learned potentials"}, "ground_state": {"method": "r²SCAN", "program": "our DFT code", "energy_above_hull_meV_per_atom": 7, "magnetic_order": "none"}, "repeats": [{"of": "a calculation of field gradients", "report": ["Electric field gradients at B, by VASP in r²SCAN, for the crystal at rest. Vzz is the tensor's principal value of largest size, in 10²¹ V/m², and η its asymmetry. C_Q is the size of eQVzz/h, for ¹¹B, which has spin 3/2 and Q = +40.59 mb. Every atom is held where it was in our DFT code's calculation of the field gradients.", "B1: Vzz = −0.23 along c and η = 0.86, so ¹¹B has C_Q = 0.223 MHz and its NQR line at 0.125 MHz.", "B2: Vzz = −0.133 along c and η = 0.52, so ¹¹B has C_Q = 0.131 MHz and its NQR line at 0.068 MHz.", "B3: Vzz = +0.166 along a and η = 0.42, so ¹¹B has C_Q = 0.163 MHz and its NQR line at 0.084 MHz.", "Of these sites B1 counts, since its gradient is the largest.", "Vzz at other sites: Hf +8.17, Ti +2.49.", "Spin–orbit coupling is left out, which can move the gradients at and beside Hf.", "In our tests in r²SCAN, gradients of under 10²¹ V/m² differed between the two codes by 0.09 × 10²¹ or more at one site in ten.", "The number of sites follows from the structure, which the repeat holds, so it isn't checked."]}], "notes_on_the_results": {"notes": ["By Löwdin's projections, B1's p orbital along the axis of Vzz holds 0.83 electrons, and the two across it 0.90 each on average; B2's p orbital along the axis of Vzz holds 0.85 electrons, and the two across it 0.88 each on average; B3's p orbital along the axis of Vzz holds 0.97 electrons, and the two across it 0.89 each on average. These counts move charge from anions to cations, so they compare only between sites with like neighbours, and to about 0.03 electron. In our tests an imbalance of under 0.2 electron followed the gradient poorly.", "At Hf and Ti, a coarser mesh of k-points may change the gradient by up to a quarter, or by 0.04 × 10²¹ V/m² where it is small.", "Where the asymmetry is near 1, Vzz's sign and axis say little."]}, "run_times": {"this_property": ["Our DFT code, r²SCAN single point with electric field gradients, 2 runs (10 atoms): 12 s (1,920 k-points) and 23 s (3,744 k-points) on 16 vCPUs (AMD EPYC).", "Our DFT code, r²SCAN single point (10 atoms, 880 k-points): 24 s on 4 vCPUs (AMD EPYC).", "Together these used 11 vCPU-minutes."]}}